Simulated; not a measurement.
{"formula": "BaMnSn2Br8", "space_group": "P-1", "property": "Bader charges", "method": {"name": "r²SCAN+U+rVV10 (U = 1.7 eV on Mn), with Bader's analysis of the density", "program": "our DFT code", "known_error": "In our tests on over 100 crystals, our DFT code's and VASP's mean charges of an element differed by 0.01 e in the median, and by about 0.3 e at most, in perchlorates, where our DFT code's match a calculation with all the electrons."}, "notes": ["Sites are numbered by element in the order of the structure's list, and are given only where an element's atoms differ by 0.05 e or more.", "A Bader charge is not an oxidation state: in a salt it's usually smaller, and in an alloy it also counts how the atoms share the space.", "Our own script averages the atoms' charges, and gives any maximum of the density on a bond between two like atoms of a non-metal or metalloid to those atoms.", "The values leave out spin–orbit coupling.", "The remaining notes are on the crystal's structure and ground state.", "In our tests on five chlorides and bromides, the gap in r²SCAN with a U was up to 1.5 eV too narrow.", "r²SCAN+U+rVV10 can choose the wrong magnetic order, or give one to a crystal that really has none."], "caution": "The crystal's structure or ground state is in some doubt; see the notes after the results.", "structure": {"cell": {"a": 6.291, "b": 7.438, "c": 8.304, "alpha": 89.19, "beta": 104.77, "gamma": 94.8}, "sites": [["Ba", "1a", 0, 0, 0], ["Mn", "1b", 0, 0, 0.5], ["Sn", "2i", 0.5094, 0.5931, 0.2762], ["Br", "2i", 0.2203, 0.2274, 0.3399], ["Br", "2i", 0.3596, 0.042, 0.771], ["Br", "2i", 0.1378, 0.7223, 0.3615], ["Br", "2i", 0.251, 0.6098, -0.0358]], "relaxed_in": "r²SCAN+U+rVV10 (U = 1.7 eV on Mn)", "starting_structure": "a calculated one from the Alexandria database"}, "values": {"mean_charges_e": {"Ba": 1.6, "Mn": 1.35, "Sn": 1.18, "Br": -0.67}, "charges_of_unlike_sites_e": {"Br1": -0.71, "Br2": -0.66, "Br3": -0.67, "Br4": -0.62}, "mean_basin_volumes_Å3": {"Ba": 28.5, "Mn": 12.4, "Sn": 25.3, "Br": 35.4}}, "ground_state": {"method": "r²SCAN+U+rVV10", "program": "our DFT code", "energy_above_hull_meV_per_atom": 59, "magnetic_order": "antiferromagnetic"}, "notes_on_the_results": {"notes": ["The remaining notes are on the crystal's structure and ground state.", "The crystal's relaxation moved far from the starting structure."]}, "run_times": {"this_property": ["Our DFT code, r²SCAN+U+rVV10 single point with Bader charges (24 atoms, 56 k-points, spin-polarised): 1.7 min on 16 vCPUs (Intel Xeon)."]}}